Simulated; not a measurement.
{"formula": "Mg2IrGa3", "space_group": "R-3m", "property": "orbital make-up of the electronic states", "method": {"name": "r²SCAN, with Löwdin's projections of the states", "program": "our DFT code", "known_error": "In our tests on 61 crystals, our DFT code and VASP agreed within 0.05 eV on a centre and 1 point on a share nine times in ten, but another choice of orbitals often changes a share by 10 to 60% of itself, and typically moves a centre by 0.1 eV, or by 0.3 for an early metal's d and 0.7 for a metal's p."}, "notes": ["Our DFT code projects the states on free atoms' orbitals, made orthogonal by Löwdin's method, and our own script averages over energy, so counts and shares are approximate.", "A shell's centre is the mean energy of the middle 80% of its filled states, over all its element's atoms, and its marks are the means around their 10% and 90% points. Its count includes its share of the bonds, so a formally empty shell has one too.", "Energies are from the Fermi level, and states are counted down to −12 eV, or −17 for Ga 4s and Ga 4p. A shell may have gaps between its marks, so its centre is a mean and needn't be a level. Weight in a distant band can pull a mark far out, and the centre too.", "Densities of states are of both spins, and are converged to about 5%, except beside narrow peaks and in dips. Those at the Fermi level are averaged over about 0.1 eV, so beside a steep edge they take in its tail.", "The rest of the states lies in shells that aren't named, such as most elements' outer s, or in no orbital, as between the atoms. Most metals' empty p shells aren't projected on, so their neighbours' counts and shares take in part of that weight.", "These states are calculated without spin–orbit coupling, which would split Ir 5d."], "values": {"filled_shells": {"Ir 5d": {"electrons_per_atom": 8.3, "centre_eV": -3.29, "lower_mark_eV": -5.3, "upper_mark_eV": -1.2}, "Ga 4s": {"electrons_per_atom": 1.1, "centre_eV": -7.52, "lower_mark_eV": -11.0, "upper_mark_eV": -2.7}, "Ga 4p": {"electrons_per_atom": 2.7, "centre_eV": -4.32, "lower_mark_eV": -8.9, "upper_mark_eV": -0.9}}, "states_at_the_fermi_level_per_eV_per_atom": 0.35, "mean_states_per_eV_per_atom_in_ranges_from_the_fermi_level": {"−1.5 to 0 eV": 0.33, "−0.3 to 0 eV": 0.35, "0 to 0.3 eV": 0.29, "0 to 1.5 eV": 0.33}, "shares_at_the_fermi_level_percent": {"Ga 4p": 54, "Ir 5d": 26, "Ga 4s": 8, "the rest": 12}, "states_at_the_fermi_level_per_eV_per_atom_of_its_element": {"Ir 5d": 0.55, "Ga 4s": 0.057, "Ga 4p": 0.37}}, "structure": {"cell": {"a": 5.214, "c": 12.536}, "sites": [["Mg", "6c", 0, 0, 0.3702], ["Ir", "3a", 0, 0, 0], ["Ga", "9d", 0.5, 0, 0.5]], "relaxed_in": "r²SCAN", "starting_structure": "a calculated one from the Alexandria database"}, "ground_state": {"method": "r²SCAN", "program": "our DFT code", "energy_above_hull_meV_per_atom": 72, "magnetic_order": "none"}, "notes_on_the_results": {"notes": ["Within 1.5 eV of the Fermi level the density of states, per eV and atom and averaged over about 0.1 eV, is highest (0.43) at +1.15 eV. Within 1.5 eV of the Fermi level it is lowest (0.24) at the lower end of that range.", "The remaining notes are on the crystal's structure and ground state.", "Another structure of this formula, one from Alexandria in space group P6_3/mmc, lies 59 meV per atom below the crystal."]}, "run_times": {"this_property": ["Our DFT code, r²SCAN single point with density of states (6 atoms, 9×9×9 k-mesh, 16×16×16 k-mesh for the density of states): 12 s on 16 vCPUs (Intel Xeon)."]}}